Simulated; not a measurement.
{"formula": "CuAuGa2O4", "space_group": "P-6m2", "property": "point defect", "of": {"defect": "interstitial H"}, "method": {"name": "HSE06 supercell at one k-point, with the atoms held where r²SCAN left them after a search in PBEsol, and corrected for its size", "program": "VASP 6.6.1, with our DFT code for the band gap and the permittivities, and pydefect 0.10.1 for the correction", "known_error": "Hydrogen's levels were 0.09 eV from measured ones on average in eight semiconductors."}, "notes": ["Charges from +1 to −1 were calculated, in a supercell of 96 atoms whose images lie 10.3 Å apart. There, at one mean-value k-point, away from Γ, VASP relaxed 13 defect structures with PBEsol, and then, with r²SCAN, the best at each charge that the defect held. A relaxation stops, often at its first step in the second functional, once it is predicted to gain under 4 meV more in the first or 8 meV in the second, and that gain is counted. One that runs out of steps may have up to 50 meV left. The size correction (after Kumagai and Oba) uses a static permittivity of 8.1 to 12.3 by axis.", "Only its likeliest places were calculated, so a lower one may have been missed. Only the nearest neighbours are listed, so longer bonds may be left out.", "The remaining notes are on the crystal's structure and ground state.", "r²SCAN binds monovalent Cu in oxides too weakly against divalent Cu and the metal, by about 0.1 eV for each Cu atom in our test against measurement. So it makes Cu₂O unstable against CuO and Cu, though the real one is stable.", "r²SCAN puts Cu's and Ag's filled d levels too high, so such a compound's gap is typically 0.8 to 1.5 eV too narrow, and can close."], "structure": {"cell": {"a": 2.986, "c": 11.879}, "sites": [["Cu", "1a", 0, 0, 0], ["Au", "1d", "1/3", "2/3", 0.5], ["Ga", "2i", "2/3", "1/3", 0.2402], ["O", "2g", 0, 0, 0.1556], ["O", "2h", "1/3", "2/3", 0.3236]], "relaxed_in": "r²SCAN", "starting_structure": "a calculated one from the Open Quantum Materials Database"}, "values": {"host_band_gap_eV": 1.49, "stable_charges": [1, 0], "transition_levels": [{"charges": "+1/0", "above_valence_band_eV": 0.86, "below_conduction_band_eV": 0.64}]}, "ground_state": {"method": "r²SCAN", "program": "our DFT code", "energy_above_hull_meV_per_atom": 77, "magnetic_order": "none"}, "notes_on_the_results": {"notes": ["VASP then ran HSE06 on three of the defect's structures and on the perfect cell, with the atoms held. Those are the states that were stable in r²SCAN or might become so, and the hybrid hasn't tested any other charge. The valence-band top is the perfect cell's highest level, moved by r²SCAN's step from its k-point to the true top, and the gap of 1.5 eV is HSE06's by our DFT code. These values leave out spin–orbit coupling, which narrows the ground state's gap by 0.09 eV.", "As the Fermi level rises through the gap, the defect's charge goes from +1 to 0. (+1/0) lies 0.86 eV above the valence-band top and 0.64 eV below the conduction-band bottom. No negative state was found to be stable in the gap (though the crossing (0/−1) lies only 0.22 eV inside the conduction band).", "Counting from the valence-band top, the study from r²SCAN's energies, in the same gap, has (+1/0) at 0.77 eV.", "At a charge of +1, it has 3 Au at 1.78 to 1.84 Å. At a charge of 0, with one unpaired electron and 76% of the atoms' spin on three Cu and one H, it has 3 Cu at 1.70 Å."]}, "run_times": {"this_property": ["Our DFT code, r²SCAN single point (8 atoms, 128 k-points): 10 s on 4 vCPUs (Intel Xeon).", "Our DFT code, HSE06 single point with band energies (8 atoms, 243 k-points, bands at 2 k-points): 48 s on 16 vCPUs (Intel Xeon).", "Our DFT code, r²SCAN single point with band energies (8 atoms, 300 k-points, bands at 4 k-points): 9 s on 4 vCPUs (Intel Xeon).", "Our DFT code, r²SCAN DFPT Γ-point phonons, permittivity and Born charges with their ground state (8 atoms, 243 k-points, further k-points of its own for the field's response): 52 s on 16 vCPUs (Intel Xeon).", "pydefect, finite-size charge corrections, 15 runs: 2 to 4 s each on 4 vCPUs (Intel Xeon), summing to 36 s.", "Its runs, timed or not, include those on the perfect crystal, and the semilocal search for the defect's structures."]}}